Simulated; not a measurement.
{"formula": "Sc2Rh2Ga3", "space_group": "C2/m", "property": "electric field gradients and quadrupole couplings", "method": {"name": "r²SCAN", "program": "dft", "known_error": "In our tests on 74 crystals, 83 quadrupole couplings of various elements lay typically 10% from the measured ones, and within 25% four times in five, though small ones can be far off."}, "notes": ["The gradients are for atoms at rest. Vzz is the tensor's principal value of largest size. A coupling is the size of eQVzz/h, for the isotope's tabulated quadrupole moment Q (Stone, IAEA, INDC(NDS)-0833, 2021). A site's number counts its element's sites in the structure's order."], "caution": "Some of these results are doubtful; see the notes after them.", "structure": {"cell": {"a": 9.286, "b": 4.124, "c": 6.533, "beta": 110.71}, "sites": [["Sc", "4i", 0.3492, 0, 0.2238], ["Rh", "4i", 0.3622, 0, 0.7989], ["Ga", "2a", 0, 0, 0], ["Ga", "4i", 0.1256, 0, 0.4495]], "relaxed_in": "r²SCAN", "starting_structure": "a calculated one from the Alexandria database"}, "values": {"sites": {"Sc": {"Vzz_1e21_V_per_m2": -2.84, "asymmetry": 0.32, "isotope": "45Sc", "quadrupole_coupling_size_MHz": 15.1, "highest_NQR_line_MHz": 3.2}, "Rh": {"Vzz_1e21_V_per_m2": 7.83, "asymmetry": 0.51}, "Ga1": {"Vzz_1e21_V_per_m2": 14.0, "asymmetry": 0.81, "Vzz_axis": "at 86° to its shortest bond (to Rh)", "isotope": "69Ga", "quadrupole_coupling_size_MHz": 57.8, "highest_NQR_line_MHz": 31.9}, "Ga2": {"Vzz_1e21_V_per_m2": -4.21, "asymmetry": 0.78, "Vzz_axis": "towards a neighbouring Ga", "isotope": "69Ga", "quadrupole_coupling_size_MHz": 17.4, "highest_NQR_line_MHz": 9.54}}}, "ground_state": {"method": "r²SCAN", "program": "dft", "energy_above_hull_meV_per_atom": 54, "magnetic_order": "none"}, "notes_on_the_results": {"notes": ["By Löwdin's projections, Ga1's p orbital along the axis of Vzz holds 0.67 electrons, and the two across it 0.87 each on average; Ga2's p orbital along the axis of Vzz holds 0.84 electrons, and the two across it 0.78 each on average. These counts move charge from anions to cations, so they compare only between sites with like neighbours, and to about 0.03 electron. In our tests such counts followed large changes of a gradient, but not always those of about 10%.", "At Sc and Rh, a coarser mesh of k-points may change the gradient by up to a quarter, or by 0.04 × 10²¹ V/m² where it is small.", "Where the asymmetry is near 1, Vzz's sign and axis say little."]}, "run_times": {"this_property": ["r²SCAN single point with electric field gradients, 2 runs (7 atoms): 18 s (1,728 k-points) and 37 s (3,520 k-points) on 16 vCPUs.", "r²SCAN single point (7 atoms, 800 k-points): 13 s on 16 vCPUs (AMD EPYC).", "Together these used 18 vCPU-minutes."]}}